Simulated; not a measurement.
{"film": "amorphous In–Zn oxide (In:Zn = 1:2)", "defect": "one added H", "method": "Plane-wave PAW DFT in VASP 6.6.1, with the potentials In_d, Ga_d_GW, Zn, O and H, at 450 eV, in a periodic amorphous cell of about 72 metal atoms, made self-consistent at the one k-point (¼, ¼, ¼). Each run begins with a rough one in PBEsol, which in a charged cell gives a BRMIX warning, as it starts from neutral atoms. Every run is a single point at a structure that r²SCAN relaxed in our DFT code, in a cell that a learned potential had quenched. A defect's structure is a minimum from a search about one site. It needn't be the lowest there, nor its charge the stable one. The cell has one defect for about 100 O, and a uniform background cancels any charge. Its O are matched to the perfect film's by the least movement, which also names any vacant site, and a distance from the defect is from the nearest of that site and its H. r²SCAN and LAK are meta-GGAs, and HSE06 is a screened hybrid. A quadrupole coupling, as NMR sees it, is C_Q = eQV_zz/h, where V_zz is the largest principal value in size of the electric field gradient at the nucleus, with the atoms at rest and no spin. η is that tensor's asymmetry, from 0 to 1, and near 1 the sign of C_Q means little. Q is 2.85783 for ²H, −25.58 for ¹⁷O, 772 for ¹¹⁵In, 107 for ⁷¹Ga and 122 for ⁶⁷Zn, in mb (Pyykkö, Mol. Phys. 116, 1328, 2018), the last good to 8%. The cores are frozen, so their polarisation is left out. The atoms described are any H, any hydroxyl's O, the nearest metal to any H on metal and, where electrons are trapped, the nearby metal or pair of metals whose spheres gain most s electrons in r²SCAN. Beside an H, those must also match the metals that hold the electrons in our DFT code. If that leaves no O or no metal, the most changed one is added, which is that within 4 Å whose 1s level the defect moves most, up or down. In, Ga and Zn count as bonded to O within 2.65, 2.35 and 2.5 Å, and to H within 2.45, 2.2 and 2.25, and H to O within 1.3.", "film's_making": "The film is modelled by 7 cubic, periodic and stoichiometric cells of 156 atoms, with no surface and no hydrogen of their own. A learned potential cooled each from a melt, at 10 K/ps from 1,900 to 700 K, at no pressure. 1 more of this film's cells was dropped for beginning to crystallise. r²SCAN relaxed the cells to zero pressure, though a cube keeps a shear stress of about 1 GPa, and aged them: it put a vacancy (neutral, and +2) or a proton at each O, or a hydride beside each metal atom, relaxed, undid that and relaxed again, and kept any form that was over 0.04 eV lower with no O–O or metal–metal bond. A wider search can still find lower ones. A sputtered or ALD film isn't made so, and its structure may differ.", "known_errors": "Against PySCF's r²SCAN with all electrons in 11 small molecules, the gradients at In, Ga and Zn were on average 10 to 12% too small with the usual potentials, and 2 to 4% with semicore ones, which free the next s and p shells. With either they were about 4% too small at O, and 3% too large at H. In four cells of amorphous InGaZnO₄, semicore potentials raised In's by 10%, Ga's by 9% and Zn's by 4%. No value here is corrected for that. In five defects' cells with the usual potentials, a cutoff of 600 eV or four k-points moved an element's in r²SCAN by under 1% on average. No larger cell was tried, and no second code has repeated a film.", "lab_check": "Against seven measured couplings of Zn, Ga and O in crystalline oxides and hydroxides, r²SCAN's median miss was 20%, which misses our bar of 15%, LAK's 20% and HSE06's 18%. r²SCAN's were 20 to 26% too small at three Ga, 43% at the one Zn, and up to 17% too large at three O. With semicore potentials, which we tried afterwards, its median miss was 18%. We found none at In or H, or in a film.", "series": "Quadrupole couplings: added H atoms in amorphous In–Zn oxide (In:Zn = 1:2)", "cell": {"name": "cell 2, site 138", "atoms_with_no_defect": "In24 Zn48 O84", "side_Å": 12.53, "film's_density_g/cm³": 6.17}, "charge": "−1", "hydrogen_is": "a hydroxyl", "atoms_within_4_Å_of_the_defect_or_described_below,_by_their_numbers_in_this_cell,_xyz_in_Å": "H 156: 0.00 0.00 0.00; O 117: 0.05 -0.38 -0.89; Zn 60: -1.78 -0.19 -1.78; Zn 24: 1.89 -0.29 -1.65; In 14: 0.01 0.49 2.48; Zn 44: -0.05 -2.43 -1.04; O 133: 1.15 -1.31 2.07; Zn 53: -1.68 1.95 1.01; O 132: -2.64 1.38 -0.60; O 142: -1.09 -2.99 0.49; O 91: 3.25 -0.41 -0.30; Zn 45: 2.57 -1.90 0.79; O 76: 1.71 -2.98 -0.57; O 138: 2.15 1.66 2.23; O 122: -1.41 1.21 -3.00; Zn 49: -2.85 -2.08 0.61; Zn 61: 3.39 1.17 0.85; Zn 38: 0.16 -3.05 2.13; O 118: -3.25 -1.33 -1.28; O 103: -1.05 3.59 0.13; O 145: 2.21 1.21 -2.80; O 102: -0.91 -2.46 -2.71", "about_this_form": ["Its H is bonded as at charge +1, and metals nearby trap the two further electrons. Except in Ga-rich films with no In, such forms nearly always lie over their site's form at +1 in HSE06, even with the Fermi level at the conduction edge."], "nuclei": [{"nucleus": "²H of atom 156", "is": "a hydroxyl's H", "neighbours_(and_how_many_O_each_metal_has)": "nearest O at 0.969 and 2.71 Å; its O has Zn at 1.99 Å (4 O), Zn at 2.04 Å (4 O), Zn at 2.06 Å (4 O)", "C_Q_MHz": {"r²SCAN": 0.292, "LAK": 0.291, "HSE06": 0.293}, "η": {"r²SCAN": 0.04, "LAK": 0.04, "HSE06": 0.04}}, {"nucleus": "¹⁷O of atom 117", "is": "a hydroxyl's O", "neighbours_(and_how_many_O_each_metal_has)": "Zn at 1.99 Å (4 O), Zn at 2.04 Å (4 O), Zn at 2.06 Å (4 O); H at 0.969 Å", "from_the_defect_Å": 0.97, "in_the_perfect_film": "Zn at 1.98 Å (4 O), Zn at 1.98 Å (4 O), Zn at 2.04 Å (4 O), In at 2.15 Å (4 O)", "moved_from_there_Å": 0.35, "in_the_perfect_film_in_r²SCAN": {"C_Q_MHz": 3.1, "η": 0.36}, "C_Q_MHz": {"r²SCAN": -6.55, "LAK": -6.74, "HSE06": -6.61}, "η": {"r²SCAN": 0.61, "LAK": 0.55, "HSE06": 0.61}}, {"nucleus": "¹¹⁵In of atom 14", "is": "a metal with a share of the trapped electrons", "neighbours": "O at 2.17, 2.20, 2.34 and 2.45 Å; nearest metal Zn at 2.68 Å", "from_the_defect_Å": 2.53, "in_the_perfect_film": "O at 2.03, 2.04, 2.07 and 2.15 Å; nearest metal Zn at 3.05 Å", "moved_from_there_Å": 1.07, "s_electrons_gained_in_r²SCAN": 0.15, "in_the_perfect_film_in_r²SCAN": {"C_Q_MHz": 216, "η": 0.77}, "C_Q_MHz": {"r²SCAN": -381, "LAK": -389, "HSE06": -403}, "η": {"r²SCAN": 0.28, "LAK": 0.27, "HSE06": 0.28}}], "other_atoms_within_4_Å": {"columns": "the atom (and its neighbours), its distance from the defect in Å, C_Q in MHz in the perfect film in r²SCAN, the same here in r²SCAN, LAK and HSE06, and η here in r²SCAN", "rows": ["Zn 60 (4 O) 2.52 23.5 -30.0 -30.3 -31.4 0.53", "Zn 24 (4 O) 2.52 11.8 13.2 13.5 13.6 0.92", "Zn 44 (4 O) 2.64 -17.4 25.4 26.0 26.0 0.82", "O 133 (InZn3) 2.71 -1.20 -1.89 -1.73 -2.04 0.37", "Zn 53 (3 O, was 4 O) 2.76 17.9 17.7 18.4 18.4 0.47", "O 132 (In2Zn2) 3.03 2.27 2.53 2.36 2.66 0.68", "O 142 (InZn3) 3.22 2.14 -1.60 -1.60 -1.76 0.81", "O 91 (InZn3) 3.29 1.81 1.85 1.65 1.99 0.28", "Zn 45 (4 O) 3.30 12.7 -7.5 -7.6 -7.8 0.45", "O 76 (InZn3) 3.48 2.38 2.19 2.15 2.26 0.02", "O 138 (InZn3, was InZn2) 3.51 4.17 1.67 1.66 1.66 0.75", "O 122 (In2Zn) 3.52 4.08 4.50 4.15 4.72 0.32", "Zn 49 (4 O) 3.58 40.6 36.9 37.7 37.2 0.44", "Zn 61 (4 O) 3.68 -17.8 -22.5 -22.8 -23.7 0.31", "Zn 38 (4 O) 3.72 -10.5 13.1 13.1 13.4 0.88", "O 118 (InZn3) 3.74 -2.37 2.17 2.10 2.11 0.52", "O 103 (InZn2) 3.74 -3.35 3.47 3.20 3.70 0.66", "O 145 (In2Zn2) 3.76 -2.04 2.70 2.44 2.90 0.66", "O 102 (Zn3) 3.77 3.92 3.04 2.90 3.16 0.91"]}, "run_times": ["r²SCAN ground state, with core levels and field gradients, in VASP, 2 runs (156 to 157 atoms): 367 to 508 s each on 16 vCPUs (AMD EPYC).", "LAK ground state, with core levels and field gradients, in VASP (157 atoms): 1,021 s on 16 vCPUs (AMD EPYC).", "HSE06 ground state, with core levels and field gradients, in VASP (157 atoms): 3,389 s on 16 vCPUs (AMD EPYC)."]}